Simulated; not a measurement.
{"formula": "Sc2N", "space_group": "R-3m", "property": "relaxed structure and formation energy", "method": {"name": "r²SCAN", "program": "dft", "known_error": "On compounds other than oxides and halides in our tests, it missed measured formation enthalpies by 0.06 eV per atom and volumes by 1.6% on average. Its competing phases and elements may have used any of our builds. Put on one zero, their energies agreed within 0.13 meV per atom in nine of ten, but about one magnetic run in fifty ended in another state."}, "notes": ["A learned potential took the relaxation's first steps, and DFT finished it. No distortion of lower symmetry was looked for, except any that an order of spins or orbitals brings, so the crystal may be unstable against one.", "In our tests the cohesive energies of 22 transition metals missed by 0.4 eV per atom on average, and a compound carries its elements' errors in proportion.", "The states at the Fermi level are averaged over about 0.1 eV.", "The formation energy is relative to hcp Sc (ferromagnetic in r²SCAN, unlike the real metal; the moments lower that metal by about 40 meV per Sc atom) and N₂ molecules."], "structure": {"cell": {"a": 3.22, "c": 16.001}, "sites": [["Sc", "6c", 0, 0, 0.2572], ["N", "3a", 0, 0, 0]], "relaxed_in": "r²SCAN", "before_relaxation": {"source": "a calculated one, made by putting other elements into a structure from the Materials Project or the Crystallography Open Database and relaxing it with the learned potential PET-OMat", "space_group": "R-3m", "cell": {"a": 3.233, "c": 16.033}, "sites": [["Sc", "6c", 0, 0, 0.2574], ["N", "3a", 0, 0, 0]]}}, "values": {"formation_energy_eV_per_atom": -1.42, "cohesive_energy_eV_per_atom": 5.7, "band_gap_eV": 0.0, "states_at_fermi_level_per_eV_per_atom": 0.54, "unenhanced_sommerfeld_coefficient_mJ_per_K2_per_mol_of_atoms": 1.27, "density_g_per_cm3": 3.6, "volume_Å3_per_atom": 15.96, "magnetic_order": "antiferromagnetic", "kind_of_order_is_decided_in_this_method": true, "net_moment_μB_per_formula_unit": 0.0, "dimensions_of_bonding": 3, "is_polar": false, "nearest_neighbours_Å": {"Sc–N": 2.22}, "neighbours": {"Sc": "3 N at 2.22 Å and 12 Sc (3 at 3.06, 6 at 3.22 and 3 at 3.44 Å)", "N": "6 Sc at 2.22 Å [NSc₆ octahedron]"}, "energy_above_hull_meV_per_atom": null}, "notes_on_the_results": {"notes": ["Relaxing this order promised next to no gain, so its structure is the one that was relaxed without spin.", "The energy above the hull has no value, since the competing phases weren't searched for spins that no one atom holds, which could lower them too. Nor were the elements, so the formation energy may be too low. The crystal's state without spin lies at least 49 meV per atom above the hull, by our list of measured and predicted phases in the same method, and perhaps much more.", "Through its 3 N, Sc shares edges with 3 Sc, and corners with 9 Sc (Sc–N–Sc 93 to 180°).", "The spin density's absolute value adds up to 0.64 μB per formula unit, and the moments within atomic spheres, without their signs, to 0.23. Before it's relaxed, this state lies 1.5 meV per atom below the one without spin, and 1.4 on a finer k-mesh. DFT often gives a metal weak moments that the real one lacks, so this one's may not be real."]}, "run_times": {"relaxation_and_ground_state": ["r²SCAN single point, 25 runs: from 4 s (3 atoms, 392 k-points, light settings) to 1.9 min (6 atoms, 5,488 k-points, spin-polarised) on 4 vCPUs, summing to 7.0 min.", "r²SCAN relaxation, 2 runs (3 atoms, 5 steps): 4 s (864 k-points) and 16 s (5,324 k-points) on 4 vCPUs (AMD EPYC 9R45).", "r²SCAN single point with band energies (6 atoms, 2,646 k-points, bands at 208 k-points, spin-polarised): 51 s on 4 vCPUs (Intel Xeon).", "Together these used 33 vCPU-minutes."]}}